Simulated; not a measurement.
{"formula": "MoTe2", "space_group": "P6_3/mmc", "property": "a dopant's or impurity's charge states, levels and formation energy", "of": {"defect": "Er on Mo's site"}, "series": ["Guests on Mo's site in MoTe2 (P6_3/mmc)", "Er on Mo's site in different crystals"], "results": {"r²SCAN+rVV10": {"method": {"name": "r²SCAN+rVV10 supercell at one k-point, searched from several starting structures in PBEsol, corrected for its size, and set against HSE06's band edges, with the energies of the states that are stable or nearly so from a larger supercell of 114 atoms at four k-points, with the 4f electrons of Er held in the core, as many as Er³⁺ has", "program": "VASP 6.6.1 for the supercells and the alignment of the band edges, and our DFT code for the host's permittivities, gap in HSE06 and competing phases, with our own scripts for the search, the relaxations and the size correction", "known_error": "As it's run here, 23 levels of single acceptors were 0.20 eV from measured ones on average, or 48% of their mean depth, and mostly too deep. It gave no value for 1 more, which may be the harder ones. The tests of the method as it's run here weren't blind: the calculation, and our rules for which values count, were refined after results on those cases had been seen, though nothing was fitted to them. With earlier builds and no larger supercell, a blind test missed our pass mark on 15 acceptors, whose depths were 0.20 eV from measured ones on average (75% of the mean depth), and mostly too large. Any level at which the 4f shell of Er gains or loses an electron is missing, and so is any charge that needs one. Formation energies were checked only for 8 interstitial 3d metals in Si, and were 0.43 eV (16%) from measured ones on average, and mostly too low.", "formation_energies": "They are VASP's, all raised by 0.01 eV, which is our DFT code's difference from it on single points at a charge of −1, each with its own elements. That is because VASP's PAW files here are lighter."}, "values": {"host_band_gap_in_HSE06_eV": 1.19, "stable_charges": [0, -1, -2, -3], "transition_levels": [{"charges": "0/-1", "above_valence_band_eV": 0.46, "below_conduction_band_eV": 0.73}, {"charges": "-1/-2", "above_valence_band_eV": 0.73, "below_conduction_band_eV": 0.46}, {"charges": "-2/-3", "above_valence_band_eV": 0.98, "below_conduction_band_eV": 0.21}], "formation_energy_with_fermi_level_at_valence_band_top_eV": {"0": -0.72, "-1": -0.26, "-2": 0.46, "-3": 1.44}, "formation_energy_with_fermi_level_in_mid_gap_eV": -0.86, "growth_for_these_energies": {"chemical_potentials_from_elements_at_0_K_eV": {"Er": 0.0, "Mo": 0.0}}, "unpaired_electrons_outside_4f_shells": {"0": 1, "-1": 2, "-2": 1, "-3": 0}, "capture_of_a_carrier": {"check_of_the_relaxation_energy": {"method": "r²SCAN+rVV10 in VASP, on its own structures, corrected for each cell's size", "in_the_first_supercell_at_one_k_point_eV": 0.06, "in_114_atoms_with_four_k_points_eV": 0.05}, "charge_before": 0, "captures": "electron", "zero_phonon_line_eV": 0.73, "relaxation_energy_eV": 0.06, "mean_phonon_energy_meV": null, "huang_rhys_factor": null, "classical_barrier_to_nonradiative_capture_eV": null, "emission_peak_if_radiative_eV": 0.67, "emission_width_at_300_K_eV": 0.13}}, "bader_charges": {"method": "Bader's partition of r²SCAN+rVV10's density in our DFT code, on VASP's structures and spins, in units of e. They are usually much smaller than formal charges.", "by_the_cell's_charge": {"0": {"guest": 1.53, "atom_that_it_replaces": 0.68, "nearest_neighbours": [{"element": "Te", "count": 6, "mean_charge": -0.52, "in_the_perfect_crystal": -0.34}]}, "−1": {"guest": 1.52, "atom_that_it_replaces": 0.68, "nearest_neighbours": [{"element": "Te", "count": 6, "mean_charge": -0.55, "in_the_perfect_crystal": -0.34}]}, "−2": {"guest": 1.49, "atom_that_it_replaces": 0.68, "nearest_neighbours": [{"element": "Te", "count": 6, "mean_charge": -0.58, "in_the_perfect_crystal": -0.34}]}, "−3": {"guest": 1.47, "atom_that_it_replaces": 0.68, "nearest_neighbours": [{"element": "Te", "count": 6, "mean_charge": -0.6, "in_the_perfect_crystal": -0.34}]}}}, "second_code": {"method": "Our DFT code repeated the stable states in r²SCAN+rVV10 as single points on VASP's structures and spins, with its own PAW files and its own energies of the elements. It then searched each for a lower electronic state, with the spin free and the atoms held. The structures, the band edges, any change in a larger supercell and any hydrogen-like estimate are taken from the first calculation, so those aren't checked.", "levels_above_valence_band": {"(0/−1)": {"VASP_eV": 0.46, "dft_eV": 0.46, "difference_as_percent_of_the_gap": 0.4}, "(−1/−2)": {"VASP_eV": 0.73, "dft_eV": 0.74, "difference_as_percent_of_the_gap": 0.8}, "(−2/−3)": {"VASP_eV": 0.98, "dft_eV": 0.99, "difference_as_percent_of_the_gap": 0.8}}, "formation_energy_from_the_elements_in_mid_gap": {"VASP_eV": -0.86, "dft_eV": -0.86, "difference_as_percent": 0.6}, "search_by_charge": {"0": "It found no state more than 0.05 eV lower.", "−1": "It found no state more than 0.05 eV lower.", "−2": "It found no state more than 0.05 eV lower.", "−3": "It found no state more than 0.05 eV lower."}}, "g0w0": {"method": "Our DFT code ran G₀W₀ from r²SCAN, without spin–orbit coupling, on the host's own cell, with a k-mesh of 5×5×2, and on the defect's closed shells, with the supercell's 54 sites and one k-point. A closed shell's quasiparticle gives the level with the atoms held, and our own code corrects that for the cell's size, taking its charge as a point. It also adds the change that treating the layers as dielectric slabs makes to r²SCAN+rVV10's level in that cell. VASP's energy of the relaxation that follows is added where an electron leaves, and subtracted where one arrives. A level that takes several electrons at once is the mean of its steps. These levels weren't converged in the cell's size or checked against measurements, and a d or f level can depend strongly on the functional from which G₀W₀ starts.", "host's_gap_eV": 1.09, "levels": {"(−2/−3)": {"r²SCAN+rVV10's_level_as_percent_of_HSE06's_gap": 82, "G₀W₀'s_level_above_its_valence_band_eV": 0.92, "as_percent_of_its_gap": 85, "steps": [{"from_charge": -3, "to_charge": -2, "G₀W₀'s_level_with_the_atoms_held_eV": 0.88, "r²SCAN+rVV10's_relaxation_energy_eV": 0.08, "change_in_a_larger_supercell_eV": -0.04}]}}}}, "HSE06": {"method": {"name": "HSE06 supercell at one k-point, with the atoms relaxed from where r²SCAN+rVV10 left them after a search in PBEsol, and corrected for its size, with r²SCAN+rVV10's changes of energy in a larger supercell of 114 atoms at four k-points, with the 4f electrons of Er held in the core, as many as Er³⁺ has", "program": "Our DFT code, after the semilocal runs in VASP 6.6.1, with our own scripts for the search, the relaxations and the size correction", "known_error": "As it's run here, 22 levels of single acceptors were 0.12 eV from measured ones on average, or 29% of their mean depth. It gave no value for 2 more, which may be the harder ones. The tests of the method as it's run here weren't blind: the calculation, and our rules for which values count, were refined after results on those cases had been seen, though nothing was fitted to them. Any level at which the 4f shell of Er gains or loses an electron is missing, and so is any charge that needs one."}, "values": {"host_band_gap_eV": 1.21, "stable_charges": [0, -1, -2, -3], "transition_levels": [{"charges": "0/-1", "above_valence_band_eV": 0.36, "below_conduction_band_eV": 0.84}, {"charges": "-1/-2", "above_valence_band_eV": 0.61, "below_conduction_band_eV": 0.6}, {"charges": "-2/-3", "above_valence_band_eV": 0.93, "below_conduction_band_eV": 0.28}], "capture_of_a_carrier": {"check_of_the_relaxation_energy": {"method": "r²SCAN+rVV10 in VASP, on its own structures, corrected for each cell's size", "in_the_first_supercell_at_one_k_point_eV": 0.06, "in_114_atoms_with_four_k_points_eV": 0.05}, "charge_before": 0, "captures": "electron", "zero_phonon_line_eV": 0.84, "relaxation_energy_eV": 0.04, "mean_phonon_energy_meV": null, "huang_rhys_factor": null, "classical_barrier_to_nonradiative_capture_eV": null, "emission_peak_if_radiative_eV": 0.8, "emission_width_at_300_K_eV": 0.11}}}, "DD-RSH-CAM": {"method": {"name": "DD-RSH-CAM supercell at one k-point, with the atoms relaxed from where r²SCAN+rVV10 left them after a search in PBEsol, and corrected for its size, with r²SCAN+rVV10's changes of energy in a larger supercell of 114 atoms at four k-points, with the 4f electrons of Er held in the core, as many as Er³⁺ has", "program": "Our DFT code, after the semilocal runs in VASP 6.6.1, with our own scripts for the search, the relaxations and the size correction", "known_error": "As it's run here, 20 levels of single acceptors were 0.53 eV from measured ones on average, or 122% of their mean depth, and mostly too deep. We count that as a miss. It gave no value for 4 more, which may be the harder ones. The tests of the method as it's run here weren't blind: the calculation, and our rules for which values count, were refined after results on those cases had been seen, though nothing was fitted to them. Any level at which the 4f shell of Er gains or loses an electron is missing, and so is any charge that needs one."}, "values": {"host_band_gap_eV": 1.14, "stable_charges": null, "transition_levels": [{"charges": "0/-1", "above_valence_band_eV": null, "below_conduction_band_eV": null}, {"charges": "-1/-2", "above_valence_band_eV": null, "below_conduction_band_eV": null}, {"charges": "-2/-3", "above_valence_band_eV": null, "below_conduction_band_eV": null}]}}}, "formation_energy_from_the_elements_in_mid_gap": {"about": "The guest comes from its element at 0 K, and any atom that it replaces returns to its own, so no compound limits their chemical potentials. The Fermi level is in the middle of HSE06's gap, and each method has its own lowest charge there. The elements have r²SCAN's structures and magnetic orders in each method, but for weak moments and moves worth under 0.05 eV, and any change that r²SCAN found in a larger supercell is added in each. Unless it's noted otherwise, the r²SCAN and rev-vdW-DF2 values are VASP's, shifted by our DFT code's difference from it on single points in r²SCAN. The HSE06 value comes from the same code and supercells as its levels, with no dispersion forces. The rev-vdW-DF2 value comes from single points in VASP on r²SCAN's structures and spins, at each charge within 0.5 eV of the lowest in r²SCAN. HSE06's and rev-vdW-DF2's formation energies haven't been checked against measurements. HSE06's value rests on elemental Mo, and a hybrid is poorly suited to a metal with partly filled d bands. The 4f electrons of Er are held in the core, in the metal too, which may move all these values alike by some tenths of an eV.", "r²SCAN+rVV10": {"program": "VASP, shifted towards our DFT code", "charge": -1, "energy_eV": -0.86}, "HSE06": {"program": "our DFT code", "charge": -1, "energy_eV": -0.86, "by_charge_with_fermi_level_at_valence_band_top_eV": {"0": -0.62, "−1": -0.25, "−2": 0.35, "−3": 1.29}}, "rev-vdW-DF2": {"program": "VASP, shifted towards our DFT code", "charge": -1, "energy_eV": -0.66}, "agreement": {"on_the_sign": "they agree", "spread_eV": 0.2, "spread_as_percent_of_the_mean_size": 25}}, "explaining_quantities": {"about": "These are for the first supercell, and the charges that came out stable, except those whose energy is only an estimate. Each functional relaxes from the last one's structure, and stops once it's predicted to gain under 8 meV more (16 in r²SCAN, after its first step), so distances may be a few hundredths of an Å off its own minimum, or still the last one's. One k-point can split bonds that should be equal, by as much as 6% for a soft centre in a narrow gap, and so a splitting of that size doesn't show a real distortion. A guest's move off its site may be false too. Orbitals are Kohn–Sham ones at the supercell's one k-point, which misses the band edges, and count from that functional's own valence-band top with no correction for the cell's charge, so they aren't transition levels. The nearest atoms needn't all be bonded.", "host_band_edges_on_r²SCAN+rVV10's_structure_with_the_mean_potentials_aligned": {"r²SCAN+rVV10": {"valence_band_top_eV": 0.0, "conduction_band_bottom_eV": 0.86}, "HSE06": {"valence_band_top_eV": -0.25, "conduction_band_bottom_eV": 0.94}}, "host_static_permittivity_in_r²SCAN_principal_values": [8.9, 20.4, 20.4], "r²SCAN+rVV10": {"moments_and_shares": "within VASP's atomic spheres", "nearest_atoms_of_the_replaced_atom_Å": {"Te": [2.71, 2.71, 2.72, 2.72, 2.72, 2.72]}, "by_charge": {"0": {"nearest_atoms_Å": {"Te": [2.89, 2.89, 2.9, 2.9, 2.9, 2.9]}, "guest_off_its_site_Å": 0.03, "largest_move_of_a_host_atom_Å": 0.2, "the_cell's_moment_μB": 1, "moment_on_the_guest_μB": 0.04, "highest_filled_orbital": {"eV": -0.11, "percent_on_the_guest": 2}, "lowest_empty_orbital": {"eV": 0.24, "percent_on_the_guest": 6}}, "-1": {"no_atom_moved_in_this_functional": true, "nearest_atoms_Å": {"Te": [2.89, 2.89, 2.91, 2.91, 2.91, 2.91]}, "guest_off_its_site_Å": 0.02, "largest_move_of_a_host_atom_Å": 0.2, "the_cell's_moment_μB": 2, "moment_on_the_guest_μB": 0.08, "highest_filled_orbital": {"eV": 0.17, "percent_on_the_guest": 5}, "lowest_empty_orbital": {"eV": 0.47, "percent_on_the_guest": 7}}, "-2": {"nearest_atoms_Å": {"Te": [2.89, 2.89, 2.89, 2.89, 2.89, 2.89], "Mo": [3.56, 3.57]}, "guest_off_its_site_Å": 0.07, "largest_move_of_a_host_atom_Å": 0.2, "the_cell's_moment_μB": 1, "moment_on_the_guest_μB": 0.04, "highest_filled_orbital": {"eV": 0.43, "percent_on_the_guest": 7}, "lowest_empty_orbital": {"eV": 0.72, "percent_on_the_guest": 7}}, "-3": {"nearest_atoms_Å": {"Te": [2.88, 2.88, 2.89, 2.89, 2.9, 2.9], "Mo": [3.58, 3.59]}, "guest_off_its_site_Å": 0.0, "largest_move_of_a_host_atom_Å": 0.17, "the_cell's_moment_μB": 0, "highest_filled_orbital": {"eV": 0.61, "percent_on_the_guest": 7}, "lowest_empty_orbital": {"eV": 1.05, "percent_on_the_guest": 0}}}}, "HSE06": {"moments_and_shares": "Hirshfeld's and Voronoi's, in our DFT code", "nearest_atoms_of_the_replaced_atom_Å": {"Te": [2.7, 2.7, 2.71, 2.71, 2.71, 2.71]}, "by_charge": {"0": {"nearest_atoms_Å": {"Te": [2.91, 2.91, 2.92, 2.92, 2.93, 2.93]}, "guest_off_its_site_Å": 0.01, "largest_move_of_a_host_atom_Å": 0.23, "the_cell's_moment_μB": 1, "moment_on_the_guest_μB": 0.05, "highest_filled_orbital": {"eV": -0.14, "percent_on_the_guest": 1}, "lowest_empty_orbital": {"eV": 0.61, "percent_on_the_guest": 6}}, "-1": {"nearest_atoms_Å": {"Te": [2.9, 2.9, 2.9, 2.9, 2.92, 2.92], "Mo": [3.61, 3.62, 3.62]}, "guest_off_its_site_Å": 0.05, "largest_move_of_a_host_atom_Å": 0.24, "the_cell's_moment_μB": 2, "moment_on_the_guest_μB": 0.1, "highest_filled_orbital": {"eV": 0.09, "percent_on_the_guest": 4}, "lowest_empty_orbital": {"eV": 0.87, "percent_on_the_guest": 6}}, "-2": {"nearest_atoms_Å": {"Te": [2.9, 2.9, 2.91, 2.91, 2.91, 2.91], "Mo": [3.59]}, "guest_off_its_site_Å": 0.05, "largest_move_of_a_host_atom_Å": 0.22, "the_cell's_moment_μB": 1, "moment_on_the_guest_μB": 0.05, "highest_filled_orbital": {"eV": 0.42, "percent_on_the_guest": 6}, "lowest_empty_orbital": {"eV": 1.18, "percent_on_the_guest": 6}}, "-3": {"nearest_atoms_Å": {"Te": [2.89, 2.89, 2.9, 2.9, 2.91, 2.91], "Mo": [3.59, 3.59, 3.61, 3.61, 3.61]}, "guest_off_its_site_Å": 0.0, "largest_move_of_a_host_atom_Å": 0.2, "the_cell's_moment_μB": 0, "highest_filled_orbital": {"eV": 0.67, "percent_on_the_guest": 7}, "lowest_empty_orbital": {"eV": 1.38, "percent_on_the_guest": 0}}}}, "DD-RSH-CAM": {"moments_and_shares": "Hirshfeld's and Voronoi's, in our DFT code", "nearest_atoms_of_the_replaced_atom_Å": {"Te": [2.7, 2.7, 2.71, 2.71, 2.71, 2.71]}, "by_charge": {"0": {"is_settled": false, "nearest_atoms_Å": {"Te": [2.91, 2.91, 2.92, 2.92, 2.92, 2.92]}, "guest_off_its_site_Å": 0.01, "largest_move_of_a_host_atom_Å": 0.23, "the_cell's_moment_μB": 1, "moment_on_the_guest_μB": 0.04, "highest_filled_orbital": {"eV": -0.1, "percent_on_the_guest": 1}, "lowest_empty_orbital": {"eV": 0.58, "percent_on_the_guest": 6}}, "-1": {"is_settled": false, "nearest_atoms_Å": {"Te": [2.91, 2.91, 2.91, 2.92, 2.94, 2.94], "Mo": [3.61, 3.62, 3.62]}, "guest_off_its_site_Å": 0.05, "largest_move_of_a_host_atom_Å": 0.25, "the_cell's_moment_μB": 2, "moment_on_the_guest_μB": 0.09, "highest_filled_orbital": {"eV": 0.08, "percent_on_the_guest": 4}, "lowest_empty_orbital": {"eV": 0.82, "percent_on_the_guest": 6}}, "-2": {"is_settled": false, "nearest_atoms_Å": {"Te": [2.91, 2.91, 2.92, 2.92, 2.93, 2.93], "Mo": [3.59, 3.63, 3.64]}, "guest_off_its_site_Å": 0.04, "largest_move_of_a_host_atom_Å": 0.23, "the_cell's_moment_μB": 1, "moment_on_the_guest_μB": 0.05, "highest_filled_orbital": {"eV": 0.39, "percent_on_the_guest": 6}, "lowest_empty_orbital": {"eV": 1.13, "percent_on_the_guest": 6}}, "-3": {"is_settled": false, "nearest_atoms_Å": {"Te": [2.9, 2.9, 2.92, 2.92, 2.92, 2.92], "Mo": [3.58, 3.59, 3.61, 3.61, 3.61]}, "guest_off_its_site_Å": 0.0, "largest_move_of_a_host_atom_Å": 0.21, "the_cell's_moment_μB": 0, "highest_filled_orbital": {"eV": 0.62, "percent_on_the_guest": 7}, "lowest_empty_orbital": {"eV": 1.34, "percent_on_the_guest": 0}}}}}, "structure": {"host": {"relaxed_in": "r²SCAN+rVV10", "relaxed_by": "our DFT code", "cell": {"a": 3.542, "c": 14.181}, "sites": [["Mo", "2c", "1/3", "2/3", 0.25], ["Te", "4f", "1/3", "2/3", 0.6235]], "starting_structure": "a measured one from the Crystallography Open Database"}, "defect_in_r²SCAN+rVV10": {"supercell_vectors_Å": [[10.627, 0.0, 0.0], [5.313, 9.203, 0.0], [0.0, 0.0, 14.181]], "the_16_nearest_atoms_from_the_guest_by_charge_Å": {"0": [["Te", -1.91, -1.1, 1.87], ["Te", -1.91, -1.1, -1.86], ["Te", 1.9, -1.14, 1.87], ["Te", 1.9, -1.14, -1.88], ["Te", -0.04, 2.22, -1.87], ["Te", -0.04, 2.22, 1.87], ["Mo", 3.62, -0.09, 0.0], ["Mo", 1.72, 3.2, 0.0], ["Mo", -1.88, -3.13, 0.0], ["Mo", -3.65, -0.05, 0.0], ["Mo", 1.88, -3.2, 0.0], ["Mo", -1.84, 3.23, 0.0], ["Te", 3.49, 2.03, 1.74], ["Te", 3.49, 2.03, -1.74], ["Te", -0.02, -4.07, 1.77], ["Te", -0.02, -4.07, -1.77]], "-1": [["Te", -1.91, -1.1, 1.88], ["Te", -1.91, -1.1, -1.88], ["Te", 1.91, -1.12, 1.88], ["Te", 1.91, -1.12, -1.88], ["Te", -0.02, 2.22, 1.88], ["Te", -0.02, 2.22, -1.88], ["Mo", 3.64, -0.1, 0.0], ["Mo", 1.74, 3.2, 0.0], ["Mo", -3.65, -0.07, 0.0], ["Mo", -1.88, -3.13, 0.0], ["Mo", -1.8, 3.18, 0.0], ["Mo", 1.86, -3.14, 0.0], ["Te", 3.49, 2.01, 1.74], ["Te", 3.49, 2.01, -1.74], ["Te", -3.53, 2.02, 1.76], ["Te", -3.53, 2.03, -1.76]], "-2": [["Te", 1.85, -1.14, 1.9], ["Te", 1.85, -1.14, -1.9], ["Te", -1.92, -1.1, -1.86], ["Te", -1.92, -1.1, 1.86], ["Te", -0.06, 2.18, 1.9], ["Te", -0.06, 2.18, -1.9], ["Mo", 3.56, -0.12, 0.0], ["Mo", 1.67, 3.15, 0.0], ["Mo", 1.79, -3.16, 0.0], ["Mo", -1.84, 3.15, 0.0], ["Mo", -1.89, -3.13, 0.0], ["Mo", -3.68, -0.08, 0.0], ["Te", 3.45, 2.0, 1.73], ["Te", 3.46, 2.0, -1.73], ["Te", -3.58, 2.01, 1.76], ["Te", -0.06, -4.1, 1.77]], "-3": [["Te", -1.88, -1.08, 1.89], ["Te", -1.88, -1.08, -1.89], ["Te", 1.89, -1.08, -1.89], ["Te", 1.89, -1.08, 1.9], ["Te", 0.0, 2.19, 1.9], ["Te", 0.0, 2.19, -1.9], ["Mo", 1.83, -3.08, 0.0], ["Mo", -1.75, 3.13, 0.0], ["Mo", -1.83, -3.1, 0.0], ["Mo", -3.6, -0.03, 0.0], ["Mo", 1.74, 3.16, 0.0], ["Mo", 3.61, -0.06, 0.0], ["Te", 3.52, 2.04, 1.75], ["Te", 3.52, 2.04, -1.75], ["Te", 0.01, -4.07, -1.76], ["Te", 0.01, -4.07, 1.77]]}}}, "notes": {"on all the methods": ["Charges from +3 to −3 were calculated, in a supercell of 54 atoms whose images lie 10.6 Å apart. There, at one mean-value k-point, away from Γ, VASP relaxed 49 defect structures with PBEsol, and then, with r²SCAN+rVV10, the best at each charge that the defect held. A relaxation stops, often at its first step in the second functional, once it is predicted to gain under 4 meV more in the first or 8 meV in the second (16 after its first step), and that gain is counted. One that runs out of steps may have up to 50 meV left. The size correction (after Kumagai and Oba) uses a static permittivity of 9 to 20 by axis. That correction takes the crystal as uniform, and served for the search's comparisons of sites, structures and spins in PBEsol and r²SCAN+rVV10, and for relaxation energies. For the formation energies and levels it was then replaced, in each functional and supercell, by a like correction for a Gaussian charge in a stack of dielectric slabs, one for each layer, with 0.5 Å of vacuum between them and the same overall permittivities. That includes a dipole across the nearest gap between layers, whose size was matched to the far atoms' potentials. None of the tests against measurements used the slabs. Of the structures in PBEsol, 16 began from random distortions, at charges of 0, −1, −2 and −3. Where PBEsol left other forms near the best there, the lowest few were relaxed in r²SCAN+rVV10 too. That stage found no clearly lower state that is counted.", "This Er has its usual valence at a charge of −1, so at −3 the last electrons may be trapped on the host's atoms beside it.", "Only the nearest neighbours are listed, so longer bonds may be left out.", "Every value leaves out spin–orbit coupling, which in r²SCAN+rVV10 hardly changes the host's gap.", "The host was relaxed with its symmetry kept. On a coarser k-mesh that both codes took, VASP's gap with the supercell's PAW files differs from our DFT code's in HSE06 by −0.004 eV (−0.3%), and in DD-RSH-CAM by +0.008 eV (+0.7%).", "DD-RSH-CAM's share of exact exchange comes from the electronic permittivity in r²SCAN, and wasn't made self-consistent. Fitted to the screening in the random-phase approximation on r²SCAN's bands, its inverse range is 1.32 Å⁻¹.", "The search can still miss a lower structure. In 91 settled defects of a random sample, twelve further random starting structures at each charge that they held lowered the least energy at some Fermi level by over 0.1 eV in 11, in r²SCAN's first supercell. The median of those falls was 0.4 eV (17% of the gap), and the largest 1.9 eV. Counting unstable charges too, 27 of 424 states fell by over 0.1 eV. This record's values include no such further random structures.", "To scale any error here, 0.1 eV is 8.4% of this crystal's gap in HSE06. The tests and other runs of ours that the methods' notes cite mostly used earlier builds of the programs."], "on r²SCAN+rVV10": ["Aligned by the mean electrostatic potential, HSE06's valence-band top lies 0.25 eV below r²SCAN+rVV10's, and its conduction-band bottom 0.08 eV above r²SCAN+rVV10's, whose gap is 0.86 eV with the supercell's settings. Unless it is said below, a deep level stays put while those edges move, so its depth changes by that edge's shift.", "With r²SCAN+rVV10, VASP also relaxed the states that are stable or nearly so in a larger supercell, of 114 atoms whose images lie 15.4 Å apart, and corrected them likewise. That changed their energies by −0.20 eV at 0, −0.17 eV at −1, −0.21 eV at −2 and −0.26 eV at −3. In that cell they and the perfect crystal were last relaxed with four k-points in place of one, which by itself changed their energies by up to 0.02 eV. The results include those changes, while the structures and the relaxation that follows a capture are the first cell's. Any other charge takes the change of the nearest one that was repeated. Counting from the valence-band top, the first cell alone gave (0/−1) at 0.42 eV; (−1/−2) at 0.77 eV; (−2/−3) at 1.02 eV. A still larger cell might move the formation energy by up to as much again, either way.", "At a charge of −1, with two unpaired electrons and 78% of the atoms' spin on six Mo, it has 6 Te at 2.90 Å, where Mo had 6 Te at 2.72 Å. At a charge of 0, with one unpaired electron and 86% of the atoms' spin on six Mo, it has 6 Te at 2.90 Å, where Mo had 6 Te at 2.72 Å. At a charge of −2, with one unpaired electron and 58% of the atoms' spin on two Mo, it has 6 Te at 2.89 Å, where Mo had 6 Te at 2.72 Å. At a charge of −3, it has 6 Te at 2.89 Å, where Mo had 6 Te at 2.72 Å.", "At a charge of 0 the defect can capture an electron from the conduction-band bottom, which frees 0.73 eV. The atoms then move, by 1.5 amu^½ Å in mass-weighted distance, and give 0.06 eV to phonons, so the emission peaks at 0.67 eV. They relax too little within the cell for the phonons' energy to be told from noise, but by a classical estimate the band is 0.13 eV wide at half its height at 300 K. As it came, that energy is 19 meV, for a Huang–Rhys factor of 3.0, which is only for information. The two states' parabolas cross 1.9 eV up, which is the classical barrier to capture without light. Any error in HSE06's gap passes into these energies. This isn't the light of a transition within Er's own d or f shells, which wasn't calculated. With so little relaxation the barrier can't be told from noise either. In our tests of an earlier version of this method in GaN, emission peaks were 0.15 to 0.9 eV too low, or 4 to 26% of its gap.", "Each layer's mean position in its plane was held, since in a supercell one defect can make whole layers slide, as it couldn't in a large crystal. The 4f electrons of Er are held in the core, so any band edge, level or trapping that they would bring is left out. That near the conduction-band bottom, and at so high a charge, (−2/−3) may not lie in the gap at all, given the error of the correction for the cell's size.", "The formation energies count from the elements at 0 K, and not from a real growth, since a compound that limits that is held out so that predictions can be checked on it. So they don't tell how readily the defect forms, and may be below zero."], "on HSE06": ["Our DFT code then relaxed the perfect cell and four of the defect's structures in HSE06, on the same lattice but without dispersion forces. The perfect cell's atoms moved by up to 0.02 Å, which gained 0.14 eV, and the defect's structures were given the same moves beforehand. The valence-band top and the gap of 1.21 eV are HSE06's by our DFT code for the crystal's own cell, whose atoms were relaxed likewise, but on a k-mesh and with its symmetry kept. That widened the gap by 0.02 eV.", "At each structure's end our DFT code searched for a lower electronic state, with the net spin free. The atoms were held in that search, so it can miss a state that is lower only once they have moved. At a charge of −3 that search didn't finish.", "With r²SCAN+rVV10, VASP also relaxed the states that are stable or nearly so in a larger supercell, of 114 atoms whose images lie 15.4 Å apart, and corrected them likewise. That changed their energies by −0.20 eV at 0, −0.17 eV at −1, −0.21 eV at −2 and −0.26 eV at −3. In that cell they and the perfect crystal were last relaxed with four k-points in place of one, which by itself changed their energies by up to 0.02 eV. HSE06 wasn't run in that cell, and its energies at those charges are given the same changes. Any other charge takes the change of the nearest one that was repeated.", "As the Fermi level rises through the gap, the defect's charge goes from 0 to −1, then −2, then −3. (0/−1) lies 0.36 eV above the valence-band top and 0.84 eV below the conduction-band bottom. (−1/−2) lies 0.61 eV above the valence-band top and 0.60 eV below the conduction-band bottom. (−2/−3) lies 0.93 eV above the valence-band top and 0.28 eV below the conduction-band bottom. No positive state was found to be stable in the gap.", "Counting from the valence-band top, the study from r²SCAN+rVV10's energies, in HSE06's gap of 1.19 eV on r²SCAN's structure, has (0/−1) at 0.46 eV; (−1/−2) at 0.73 eV; (−2/−3) at 0.98 eV.", "At a charge of −1, with two unpaired electrons and 79% of the atoms' spin on six Mo, it has 6 Te at 2.90 to 2.92 Å, where Mo had 6 Te at 2.71 Å. At a charge of 0, with one unpaired electron and 86% of the atoms' spin on six Mo, it has 6 Te at 2.92 Å, where Mo had 6 Te at 2.71 Å. At a charge of −2, with one unpaired electron and 86% of the atoms' spin on six Mo, it has 6 Te at 2.91 Å, where Mo had 6 Te at 2.71 Å. At a charge of −3, it has 6 Te at 2.90 Å, where Mo had 6 Te at 2.71 Å.", "The defect's own relaxation in HSE06 gained 0.04 eV at 0, 0.02 eV at −1, 0.03 eV at −2 and 0.01 eV at −3.", "At a charge of 0 the defect can capture an electron from the conduction-band bottom, which frees 0.84 eV. The atoms then move, by 1.3 amu^½ Å in mass-weighted distance, and give 0.04 eV to phonons, so the emission peaks at 0.80 eV. They relax too little within the cell for the phonons' energy to be told from noise, but by a classical estimate the band is 0.11 eV wide at half its height at 300 K. As it came, that energy is 17 meV, for a Huang–Rhys factor of 2.6, which is only for information. The two states' parabolas cross 3.6 eV up, which is the classical barrier to capture without light. Any error in HSE06's gap passes into these energies. This isn't the light of a transition within Er's own d or f shells, which wasn't calculated. With so little relaxation the barrier can't be told from noise either. This hybrid's light, as it's calculated here, wasn't checked against measurement.", "Each layer's mean position in its plane was held, since in a supercell one defect can make whole layers slide, as it couldn't in a large crystal. The 4f electrons of Er are held in the core, so any band edge, level or trapping that they would bring is left out. That near the conduction-band bottom, and at so high a charge, (−2/−3) may not lie in the gap at all, given the error of the correction for the cell's size."], "on DD-RSH-CAM": ["Our DFT code then relaxed the perfect cell and four of the defect's structures in DD-RSH-CAM, on the same lattice but without dispersion forces. The perfect cell's atoms moved by up to 0.02 Å, which gained 0.09 eV, and the defect's structures were given the same moves beforehand. The valence-band top and the gap of 1.14 eV are DD-RSH-CAM's by our DFT code for the crystal's own cell, whose atoms were relaxed likewise, but on a k-mesh and with its symmetry kept. That widened the gap by 0.01 eV. DD-RSH-CAM's share of exact exchange falls from 100% at short range to 6% at long range, which is the inverse of the crystal's electronic permittivity, and is half way between at 0.4 Å. Where a band edge is made of d levels whose shell isn't full, DD-RSH-CAM's gap can be far too wide: by 1 to 3 eV in the monoxides from MnO to NiO (Liu et al., 2020, J. Phys.: Condens. Matter 32, 015502). In our tests it is 0.7 eV too wide in TiO₂, whose shell is empty, and in LiCoO₂, whose cobalt has no moment, it is 6.5 eV where HSE06 gives 4.2.", "At each structure's end our DFT code searched for a lower electronic state, with the net spin free. The atoms were held in that search, so it can miss a state that is lower only once they have moved. For the states that count it found none more than 0.03 eV lower.", "With r²SCAN+rVV10, VASP also relaxed the states that are stable or nearly so in a larger supercell, of 114 atoms whose images lie 15.4 Å apart, and corrected them likewise. That changed their energies by −0.20 eV at 0, −0.17 eV at −1, −0.21 eV at −2 and −0.26 eV at −3. In that cell they and the perfect crystal were last relaxed with four k-points in place of one, which by itself changed their energies by up to 0.02 eV. DD-RSH-CAM wasn't run in that cell, and its energies at those charges are given the same changes. Any other charge takes the change of the nearest one that was repeated.", "As the Fermi level rises through the gap, the defect's charge seems to go from 0 to −1, then −2, then −3. (0/−1) isn't settled, and came out 0.37 eV above the valence-band top and 0.77 eV below the conduction-band bottom. (−1/−2) isn't settled, and came out 0.59 eV above the valence-band top and 0.55 eV below the conduction-band bottom. (−2/−3) isn't settled, and came out 0.95 eV above the valence-band top and 0.19 eV below the conduction-band bottom. No positive state was found to be stable in the gap.", "Counting from the valence-band top, the study from r²SCAN+rVV10's energies, in HSE06's gap of 1.2 eV, has (0/−1) at 0.46 eV; (−1/−2) at 0.73 eV; (−2/−3) at 0.98 eV. That puts (0/−1) 0.73 eV, (−1/−2) 0.46 eV and (−2/−3) 0.21 eV below HSE06's conduction-band bottom.", "At a charge of −1, with two unpaired electrons and 86% of the atoms' spin on seven Mo, it has 6 Te at 2.91 to 2.94 Å, where Mo had 6 Te at 2.71 Å. At a charge of 0, with one unpaired electron and 86% of the atoms' spin on six Mo, it has 6 Te at 2.92 Å, where Mo had 6 Te at 2.71 Å. At a charge of −2, with one unpaired electron and 85% of the atoms' spin on six Mo, it has 6 Te at 2.92 Å, where Mo had 6 Te at 2.71 Å. At a charge of −3, it has 6 Te at 2.91 Å, where Mo had 6 Te at 2.71 Å.", "The defect's own relaxation in DD-RSH-CAM gained 0.06 eV at 0, 0.02 eV at −1, 0.03 eV at −2 and 0.02 eV at −3.", "The following capture's numbers are only for information, and aren't settled, since its level isn't. At a charge of 0 the defect can capture an electron from the conduction-band bottom, which frees 0.77 eV. The atoms then move, by 1.2 amu^½ Å in mass-weighted distance, and give 0.04 eV to phonons, so the emission peaks at 0.73 eV. They relax too little within the cell for the phonons' energy to be told from noise, but by a classical estimate the band is 0.11 eV wide at half its height at 300 K. As it came, that energy is 17 meV, for a Huang–Rhys factor of 2.5, which is only for information. The two states' parabolas cross 3.1 eV up, which is the classical barrier to capture without light. Any error in DD-RSH-CAM's gap passes into these energies.", "Each layer's mean position in its plane was held, since in a supercell one defect can make whole layers slide, as it couldn't in a large crystal. The 4f electrons of Er are held in the core, so any band edge, level or trapping that they would bring is left out. That near the conduction-band bottom, and at so high a charge, (−2/−3) may not lie in the gap at all, given the error of the correction for the cell's size."]}, "run_times": ["HSE06 single point, with a search for lower states, in our DFT code, 2 runs (54 atoms): 876 to 1,578 s each on 8 vCPUs (AMD EPYC).", "HSE06 relaxation, with a search for lower states, in our DFT code, 5 runs (54 atoms): 455 to 15,799 s each on 8 vCPUs (AMD EPYC, Intel Xeon).", "HSE06 band edges of the host in our DFT code, 2 runs (6 atoms): 11 to 19 s each on 16 vCPUs (AMD EPYC, Intel Xeon).", "HSE06 relaxation of the host's own cell in our DFT code (6 atoms): 12 s on 8 vCPUs (AMD EPYC).", "DD-RSH-CAM single point, with a search for lower states, in our DFT code, 2 runs (54 atoms): 3,320 to 9,017 s each on 8 vCPUs (Intel Xeon).", "DD-RSH-CAM relaxation, with a search for lower states, in our DFT code, 5 runs (54 atoms): 525 to 10,855 s each on 8 vCPUs (AMD EPYC, Intel Xeon).", "DD-RSH-CAM band edges of the host in our DFT code, 2 runs (6 atoms): 14 to 25 s each on 16 vCPUs (AMD EPYC, Intel Xeon).", "DD-RSH-CAM relaxation of the host's own cell in our DFT code (6 atoms): 12 s on 8 vCPUs (AMD EPYC).", "HSE06 single point of a reference in our DFT code, 2 runs (1 to 2 atoms): 21 to 26 s each on 8 vCPUs (AMD EPYC).", "r²SCAN+rVV10 single point, with a search for lower states, in our DFT code, 5 runs (54 atoms): 214 to 1,034 s each on 8 vCPUs (AMD EPYC, Intel Xeon).", "r²SCAN+rVV10 single point of a reference in our DFT code, 2 runs (1 to 2 atoms): 5 to 8 s each on 8 vCPUs (AMD EPYC).", "G₀W₀ of the host in our DFT code (6 atoms): 17 s on 16 vCPUs (AMD EPYC).", "G₀W₀ of a doped supercell in our DFT code (54 atoms): 109 s on 16 vCPUs (AMD EPYC)."]}